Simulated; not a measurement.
{"formula": "Tl2PbP2O7", "space_group": "R32", "property": "refractive index and optical absorption", "method": {"name": "r²SCAN by independent particles, moved to HSE06's gap, without excitons, local fields, phonons or spin–orbit coupling", "program": "dft", "known_error": "In our tests on 54 crystals with direct gaps over 1.2 eV, it missed the refractive index measured below the gap by 3% on average, while Abbe numbers were about a quarter too high, and absorption near the edge was often only half the measured."}, "notes": ["If p, d or f levels of Tl and Pb form a band edge, spin–orbit coupling mixes them, which can brighten a weak or forbidden transition, though not one that parity forbids.", "The onsets share the error of HSE06's gap. In our tests on 56 compounds of Tl, Pb or Bi, HSE06 without spin–orbit coupling missed the measured gap by 0.5 eV on average, and was usually too wide.", "Coordinates of k are in the reciprocal axes of the conventional cell.", "The remaining notes are on the crystal's structure and ground state.", "The gap in r²SCAN is typically 20 to 30% too narrow, by our tests.", "With spin–orbit coupling a gap in r²SCAN is usually too narrow, so it needn't be nearer the real one than the gap without."], "caution": "Some of these results are doubtful; see the notes after them.", "structure": {"cell": {"a": 5.725, "c": 21.507}, "sites": [["Tl", "6c", 0, 0, 0.2005], ["Pb", "3a", 0, 0, 0], ["P", "6c", 0, 0, 0.4248], ["O", "3b", 0, 0, 0.5], ["O", "18f", 0.0442, 0.2763, 0.5933]], "relaxed_in": "r²SCAN", "starting_structure": "a calculated one from the Alexandria database"}, "values": {"refractive_index_at_long_wavelengths": 1.93, "electronic_permittivity": 3.72, "refractive_index_at_589_nm": 1.98, "refractive_index_at_589_nm_by_polarisation": {"across c": 2.01, "along c": 1.92}, "birefringence_at_long_wavelengths": 0.081, "birefringence_at_589_nm": 0.095, "abbe_number": 25, "onset_of_direct_absorption_at_1_per_μm_eV": 4.62, "onset_above_band_gap_eV": 1.03, "onset_of_direct_absorption_at_10_per_μm_eV": 4.68, "direct_absorption_at_589_nm_per_μm": 0, "efficiency_of_an_ideal_solar_cell_0.5_μm_thick_by_direct_absorption_percent": 0.0}, "ground_state": {"method": "r²SCAN", "program": "dft", "energy_above_hull_meV_per_atom": 49, "magnetic_order": "none"}, "notes_on_the_results": {"notes": ["Every transition is moved up by 0.66 eV, which makes the least direct gap 4.62 eV, as in HSE06. The band gap in HSE06 is 3.59 eV, and without phonons nothing is absorbed between the two.", "The transition across r²SCAN's least direct gap, at a point near k = (0, 0.12, 1.32), is weak: its Kane energy 2|p|²/m is 0.53 eV, as a mean over polarisations (0.77 across c and 0.04 along c). The first transition at that point whose mean Kane energy is 1 eV or more lies 0.35 eV higher. But absorption is strong just above that gap, so the transition across the least direct gap doesn't describe the edge.", "The polarisations' onsets lie close together: their spread, from where one reaches 1 per μm to where all do, is 0.02 eV.", "Up to 12 eV, the mean ε₂, smoothed by 0.1 eV, has 7 peaks, of which the lowest in energy and the most prominent are 3.5 at 5.2 eV, 4.3 at 5.9 eV, 4.3 at 6.8 eV and 3.2 at 9.2 eV.", "Spin–orbit coupling, which is left out, narrows the least direct gap by 0.58 eV, and may move the onsets by as much."]}, "run_times": {"this_property": ["HSE06 single point with band energies (12 atoms, 4×4×4 k-mesh, bands at 2 k-points): 57 s on 16 vCPUs (Intel Xeon).", "r²SCAN single point with independent-particle optics (12 atoms, 108 k-points, 88 bands, k·p interpolation between the k-points): 46 s on 4 vCPUs (Intel Xeon).", "r²SCAN single point with independent-particle optics (12 atoms, 108 k-points, 1 k-point for the optics, 23 empty bands): 21 s on 4 vCPUs (Intel Xeon).", "Together these used 20 vCPU-minutes."]}}